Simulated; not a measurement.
{"kind": "the pinning of a ferroelectric domain wall by a point defect", "material": "ZrO₂", "phase": "the polar orthorhombic phase (Pca2₁), with its long axis a, its polar and spacer layers of oxygen stacked along b, and its polar axis c. Its non-polar parent is taken as the cubic fluorite", "condition": "on its own relaxed lattice", "wall": "180° wall on (010), with the tetragonal pattern kept and the polar layers in register", "domains": "B is A under the operation (−a,b,−c) about a cation's site of the cubic fluorite. The tetragonal pattern is the oxygen columns' alternating shift along a.", "route": "As the wall moves, each oxygen stays within its own tetrahedron of cations.", "defect": "Hf in place of Zr, neutral", "site": "at (0, 0, 0) of the non-polar parent's cell", "method": "Plane-wave PAW DFT at 0 K, with no applied field and no zero-point energy, in our DFT code, whose builds are named with the runs below. The main method is r²SCAN+rVV10, on whose forces the structures were relaxed. The periodic cell has 264 sites and two walls, and is 56 Å long. Its vectors are held at the clean cell's, midway through a step. The defect repeats every 7.3 Å along the wall, one to 54 Å², and every energy is for that area. One wall was put at 4 places, 5.1 Å apart. At each, the defect began on its own site, wherever the switching had carried that, and its diffusion wasn't searched. Deep in a domain the defect lies 16.5 Å or more from either wall. Each time DFT relaxed it, the learned potential PET-MAD then relaxed 11 shaken copies, and DFT tried the lowest other forms that it found, and those from the wall's other places, if any. PET-MAD also relaxed up to 8 starts each time with one nearby oxygen moved by about 1 Å. DFT tried up to three low forms from those, and any like forms from the other places, short of a hop, which lowered none of the structures. A wall's stated distance leaves out any slide or lean of under a fifth of a step. At its lowest place, the host's moves and any empty site count from a clean cell whose wall lies only about there, which can shift them by 0.1 Å or more. A climbing elastic band joins each place to the next. It began on the clean wall's path, and on another too where PET-MAD found a lower one from other orders of the moving rows. The values in r²SCAN, PBEsol, LDA and HSE06 are single points on the main method's structures, stretched to each one's own lattice, which tend to agree better than separate relaxations would. At this wall the LDA can favour the form halfway through a step, where it usually has no point. So its barriers, which count from a band's ends, can lie far under its highest climbs, as they did by 21 to 69% in three alloys that are rich in Zr. Our DFT code's energies are on a shifted 2×2×1 k-mesh, at a cutoff of 540 eV (510 in HSE06). Its search for lower electronic states was on for each of those points, which were closed shells, without spin.", "numerical_checks": "For 55 cases in AlN, GaN and ZnO, a cell of 1.5 or 2 times the area, with longer columns, changed 54 bindings by 0.012 eV on average (7% of their mean size, and 0.15 eV at most, though some under 0.04 eV rose by half or more), and one by 0.22 eV, or 46% (GaN's N vacancy with a charge of +3, which took another form in the wider cell). But the barrier through the defect, less the clean wall's, fell in 46 of the 47 that have one, on average by about 100% of its mean size, and in nine enough to change its sign. For three defects in PbTiO₃, at 2.25 times the area, those two changes were 27% and 87%. For six at HfO₂'s Pbca wall, at twice the area, they were 7% and 104%, and for a charged vacancy the second changed sign. At another of HfO₂'s (010) walls three bindings fell by 8 to 38%, most for a charged vacancy that had held the wall partway through a step. So barriers, and such bindings, hold only for the cell that is named. Other walls of fluorites, and the niobates, hadn't been compared so. In 16 cases VASP's bindings on the same structures differed by 4% on average. Three times as many shaken copies changed none of 15 defects in AlN, HfO₂ and PbTiO₃ by over 1 meV, but shakes can miss a lower form altogether. Only fluorites can have had such starts, and the method says if they did. ", "series": ["The 180° wall on (010), with the tetragonal pattern kept and the polar layers in register, moving so that each oxygen stays within its own tetrahedron of cations, in ZrO₂, on its own relaxed lattice, with a defect at (0, 0, 0) of the non-polar parent's cell, in a supercell of 264 sites, changing the defect", "The 180° wall on (010), with the tetragonal pattern kept and the polar layers in register, moving so that each oxygen stays within its own tetrahedron of cations, with Hf in place of a cation, neutral, at (0, 0, 0) of the non-polar parent's cell, in a supercell of 264 sites, changing the crystal"], "lab_check": "No measured wall energy, barrier or binding energy was found for HfO₂ or ZrO₂, so these values are unchecked. Of the first twelve 180° walls calculated in Hf₀.₅Zr₀.₅O₂, the main method's lowest is the one that is locally Pbca, which is the one that has been imaged (PMC8814215). That is a weak test, since earlier calculations agree. A preprint's line scans find more La at two of HfO₂'s walls than in the domains (arXiv:2603.15041), and our mark, set beforehand, was that La paired with a vacancy binds by over 0.05 eV at more than half of the walls. It does so at four of the six that were calculated, one of them by only 0.07 eV, and the other two give no binding, since the vacancy hops. That too is weak, as it tests only a sign, and our rule for telling a hop was settled after those runs.", "frame": "The wall lies in the xy plane, with the domain A above it and B below, and a step moves it upwards, so that B grows. From the non-polar parent, A's cations are shifted against its anions towards +x, and B's towards −x, and at a 90° wall both towards +z as well. A row is a line of atoms along x.", "meanings": "The binding energy is how far the lowest of the wall's places lies below the defect deep in the domain that it prefers. It's about zero or negative for a defect that repels the wall. The highest climb is the largest rise from any place to a later one as the wall passes, where steps beyond those calculated are taken to have the clean barrier.", "binding_energy_eV": {"r²SCAN+rVV10": 0.003, "r²SCAN": 0.001, "PBEsol": 0.001, "LDA": 0.004, "HSE06": -0.005}, "energy_deep_in_B_less_that_deep_in_A_eV": {"r²SCAN+rVV10": 0.0, "r²SCAN": -0.001, "PBEsol": 0.0, "LDA": 0.001, "HSE06": -0.003}, "clean_wall's_barrier_eV": {"r²SCAN+rVV10": 0.096, "r²SCAN": 0.056, "PBEsol": 0.098, "LDA": 0.174, "HSE06": 0.041}, "barrier_of_the_step_through_the_defect_upwards_and_downwards_eV": {"r²SCAN+rVV10": [0.084, 0.126], "r²SCAN": [0.049, 0.088], "PBEsol": [0.088, 0.125], "LDA": [0.156, 0.199], "HSE06": [0.036, 0.07]}, "highest_climb_to_pass_the_defect_upwards_and_downwards_eV": {"r²SCAN+rVV10": [0.146, 0.143], "r²SCAN": [0.104, 0.104], "PBEsol": [0.141, 0.14], "LDA": [0.222, 0.217], "HSE06": [0.08, 0.082]}, "agreement": "Every method puts the defect's binding energy to the wall within 0.02 of zero. Every method puts the barrier of the step through the defect, as the mean of its two directions, less the clean wall's within 0.02 of zero. The methods agree on the sign of the highest climb to pass the defect, in the harder direction, less the clean wall's barrier, and span 18% of the largest value.", "as_the_wall_passes": {"states": ["defect deep in A", "wall 6.4 Å below the defect", "top of band 1", "wall 1.3 Å below the defect", "top of band 2", "wall 3.7 Å above the defect", "top of band 3", "wall 8.8 Å above the defect", "defect deep in B"], "energies_eV": {"r²SCAN+rVV10": [0.0, -0.003, 0.114, 0.059, 0.143, 0.017, 0.106, 0.003, 0.0], "r²SCAN": [0.0, -0.002, 0.08, 0.054, 0.102, 0.014, 0.066, 0.003, -0.001], "PBEsol": [0.0, -0.002, 0.114, 0.051, 0.14, 0.015, 0.107, 0.003, 0.0], "LDA": [0.0, -0.004, 0.179, 0.062, 0.218, 0.019, 0.182, 0.003, 0.001], "HSE06": [0.0, 0.002, 0.069, 0.043, 0.08, 0.009, 0.049, 0.002, -0.003]}}, "in_r²SCAN+rVV10": {"clean_wall_energy_mJ_per_m2": 309, "single_domain": {"lattice_Å": {"a": 5.271, "b": 5.06, "c": 5.083}, "change_of_polarisation_as_the_wall_passes_by_Berry_phases_µC_per_cm2": 107.4}, "deep_in_A": {"Hf in place of Zr": {"distances_to_the_nearest_counter_ions_Å": [2.03, 2.11, 2.13, 2.14, 2.14, 2.24, 2.24, 3.29], "Bader_charge": 2.73}, "furthest_move_of_a_host_atom": "O, by 0.02 Å"}, "deep_in_B": {"Hf in place of Zr": {"distances_to_the_nearest_counter_ions_Å": [2.03, 2.11, 2.13, 2.14, 2.14, 2.24, 2.24, 3.29], "Bader_charge": 2.73}, "furthest_move_of_a_host_atom": "O, by 0.02 Å"}, "at_the_lowest_of_the_wall's_places": {"Hf in place of Zr": {"distances_to_the_nearest_counter_ions_Å": [2.02, 2.11, 2.12, 2.12, 2.16, 2.25, 2.25, 3.2], "Bader_charge": 2.73}, "furthest_move_of_a_host_atom": "O, by 0.02 Å"}}, "from_the_last_filled_level_to_the_first_empty_one_on_the_k-mesh_deep_in_A_deep_in_B_and_at_the_lowest_place_eV": {"r²SCAN+rVV10": [4.54, 4.54, 4.53], "HSE06": [5.67, 5.67, 5.66], "with_the_walls_and_no_defect": {"r²SCAN+rVV10": 4.56, "HSE06": 5.69}}, "structure_in_r²SCAN+rVV10": {"about": "The atoms within 3.9 Å of the defect at the lowest of the wall's places, in Å from it.", "atoms": ["Hf 0.000 0.000 0.000", "O 0.734 -0.907 -1.643", "O -1.282 -1.348 0.991", "O -1.734 0.598 -1.062", "O 1.252 1.048 1.353", "O 0.787 1.708 -1.058", "O 1.249 -1.581 0.993", "O -1.280 1.270 1.350", "O -1.810 -2.053 -1.663", "Zr 2.540 2.335 -0.008", "Zr -2.541 2.335 -0.007", "Zr 2.530 -0.309 2.363", "Zr -2.550 -0.311 2.362", "Zr -0.009 -2.629 2.361", "O 0.703 -0.855 3.364", "Zr -0.011 2.638 2.366", "O 3.337 0.604 -1.063", "Zr 2.469 -0.268 -2.681", "Zr -0.061 2.588 -2.687", "Zr -2.604 -0.263 -2.683", "Zr -0.064 -2.680 -2.685", "O 0.801 -3.561 -1.070", "Zr 2.542 -2.937 -0.007", "Zr -2.543 -2.937 -0.008"]}, "run_times": ["r²SCAN+rVV10 relaxation of the unit cell in our DFT code, with starts or steps proposed by the learned potential PET-MAD, and its Berry phases (12 atoms): 42 s on 8 vCPUs (AMD EPYC).", "r²SCAN+rVV10 relaxations and elastic bands of a clean wall in our DFT code, with starts or steps proposed by the learned potential PET-MAD and a rough term for long-range fields (132 atoms): 6,799 s on 16 vCPUs (Intel Xeon).", "r²SCAN+rVV10 single points in our DFT code, with a search for lower electronic states, 3 runs (132 to 264 atoms): 1,105 to 4,605 s each on 16 vCPUs (Intel Xeon, Intel Xeon 6975P-C).", "r²SCAN+rVV10 relaxations and elastic bands of the clean wall in the defect's cell, in our DFT code, with starts or steps proposed by the learned potential PET-MAD (264 atoms): 3,686 s on 32 vCPUs (Intel Xeon).", "r²SCAN+rVV10 relaxations of the defect with the wall at one place, in our DFT code, with starts or steps proposed by the learned potential PET-MAD, 6 runs (264 atoms): 405 to 1,066 s each on 16 vCPUs (AMD EPYC, Intel Xeon).", "r²SCAN+rVV10 relaxations in our DFT code, where the defect's forms at the wall's places differed, from each other's: 6 s on 16 vCPUs (AMD EPYC).", "a search by the learned potential PET-MAD for forms of the defect with one anion moved far, and r²SCAN+rVV10 relaxations in our DFT code of any low ones, 6 runs: 17 to 168 s each on 16 vCPUs (AMD EPYC, Intel Xeon).", "r²SCAN+rVV10 elastic bands of one step of the wall, in our DFT code, with starts or steps proposed by the learned potential PET-MAD, 3 runs (264 atoms): 2,232 to 3,187 s each on 16 vCPUs (AMD EPYC, Intel Xeon).", "r²SCAN relaxation of the unit cell in our DFT code, with starts or steps proposed by the learned potential PET-MAD, and its Berry phases (12 atoms): 49 s on 8 vCPUs (AMD EPYC).", "r²SCAN single points in our DFT code, with a search for lower electronic states, 2 runs (264 atoms): 2,445 to 6,757 s each on 16 vCPUs (Intel Xeon).", "PBEsol relaxation of the unit cell in our DFT code, with starts or steps proposed by the learned potential PET-MAD, and its Berry phases (12 atoms): 51 s on 8 vCPUs (AMD EPYC).", "PBEsol single points in our DFT code, with a search for lower electronic states, 2 runs (264 atoms): 599 to 1,107 s each on 16 vCPUs (Intel Xeon).", "LDA relaxation of the unit cell in our DFT code, with starts or steps proposed by the learned potential PET-MAD, and its Berry phases (12 atoms): 42 s on 8 vCPUs (AMD EPYC).", "LDA single points in our DFT code, with a search for lower electronic states, 2 runs (264 atoms): 465 to 1,527 s each on 16 vCPUs (AMD EPYC, Intel Xeon).", "HSE06 relaxation of the unit cell in our DFT code, with starts or steps proposed by the learned potential PET-MAD (12 atoms): 51 s on 8 vCPUs (AMD EPYC).", "HSE06 single points in our DFT code, with a search for lower electronic states, 2 runs (264 atoms): 7,590 to 11,315 s each on 32 vCPUs (AMD EPYC, Intel Xeon)."]}